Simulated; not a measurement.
{"material": "amorphous SiO₂/largely crystalline HfO₂ with an oxide layer of 75% Nd and 25% Sr", "family": "dipole layers between amorphous silica and largely crystalline hafnia", "design": {"dopant": "Nd", "codopant": "Sr", "share": 25}, "added_cations_1e14_per_cm2": {"Nd": 5.44, "Sr": 1.81}, "method": "Learned potentials made this structure. NEP89 quenched the two films, and PET-MAD relaxed them, and then, with every mass set to 25 u, melted the middle of the stack at 5000 K, held it at 3200 K for 4.5 ps, cooled it to 1400 K in 9 ps and then to 100 K, and relaxed it. r²SCAN in our DFT code at 500 eV (PAW, Γ point, dipole correction) then relaxed it for up to 12 steps, towards 0.12 eV/Å. Atoms tagged 0 stayed where the potentials put them, and those tagged 2 moved as one body. The undoped stacks' and crystalline oxides' values were calculated beforehand in our DFT code, with the same PAW files. A threshold shift is the vacuum step of a blank, which is the same stack with a layer of HfO₂, less this stack's. The learned potential is poor for open 4f shells, so it melted La in place of Nd, and only the DFT relaxation tells the two apart. There Nd is trivalent, with its 4f electrons held in the core, so their levels are left out of the gap.", "check_against_measurements": "This method missed its check: for six elements, differences between mean shifts were 0.32 V off, where 0.25 was allowed and predicting no change gives 0.44. That supports a large change's direction, and not its size. The other quantities are unchecked. No measured shift was compared for Nd. Measured with Sr alone, in other stacks: the most negative of five caps of unknown dose (Kirsch et al., Applied Physics Letters, 2008), whose shifts were 0.25 to 0.6 V in size (Sivasubramani et al., VLSI Symposium 2007).", "limits": "There is no silicon channel, gate metal or fixed charge, and the layer was put at the interface by hand. The potentials have no explicit long-range electrostatics. PET-MAD's energies favour large dipoles more than r²SCAN's do, so it probably exaggerates differences between layers. The slab's free faces can set its gap. The melt's height is fixed by an assumed volume for each oxide, which the added thickness mostly repeats.", "note": "This is one small glass. Its step scatters from glass to glass by 0.6 to 1.2 V, depending on the layer, so only the mean of many is a prediction. A state's shares are as our DFT code divides it among the atoms, and another division would give other shares.", "caution": "Some of these results are doubtful; see the notes after them.", "zero_of_the_shifts": "The blank only adds HfO₂ to HfO₂, which should shift nothing, yet its vacuum step lies 0.26 ± 0.05 V from that of the stack with no layer, for an unknown cause. So the zero of these shifts is unsure by about that much, and those from the blank were mostly more negative than the measured ones.", "threshold_shift_of_all_cells_V": {"mean": -0.916, "standard_error": 0.079, "cells": 127, "mean_from_the_stack_with_no_layer": -0.652}, "r2SCAN": {"vacuum_step_hafnia_less_silica_eV": -0.974, "slab_gap_eV": 4.284, "highest_filled_state_shares": {"O": 0.95, "Si": 0.0, "Hf": 0.02, "Nd": 0.02, "Sr": 0.0}, "lowest_empty_state_shares": {"O": 0.59, "Si": 0.19, "Hf": 0.06, "Nd": 0.14, "Sr": 0.03}, "threshold_shift_V": 0.207, "largest_force_left_eV_per_angstrom": 0.11, "dopants": {"Nd": {"effective_coordination_number": 6.04, "oxygen_bond_angstrom": 2.415, "share_of_its_oxygens_on_Si": 0.35, "share_of_its_oxygens_on_Hf": 0.71}, "Sr": {"effective_coordination_number": 4.88, "oxygen_bond_angstrom": 2.52, "share_of_its_oxygens_on_Si": 0.7, "share_of_its_oxygens_on_Hf": 0.3}}, "Si_O_Si_bridges": 41, "oxygens_on_one_Si": 15, "O_O_bonds": 0}, "structure_from_the_learned_potentials": {"cell_angstrom": [10.5, 10.5, 29.0], "elements": "O Si Si O O Si Si O O Si O O O O O O Si Si O O O O O Si O O O O O Si O O Si Si Si O O O O O Si O Si O O Si O Si O O O O O O Si Si Si O Si O Si O O O O O Si Si Si O O O O O Hf O O O O O Hf O Hf O Hf O O O O Hf O O O O O Hf O Hf Hf O Hf O O Hf Hf O O O O Hf O O Hf O O Hf Hf O Hf Hf O Hf Hf O O O Hf O O O O Hf O Hf O O Hf Hf O O O O O O O Nd Nd O Sr Nd O O Nd O Nd O O O Nd O O O Sr", "tags": "1000100101101101111100110000111110100111001011001001100111001011001001112222122121212212112222211222212112121122122112121111112121122112221111111111111111111111111", "positions_angstrom": [[1.606, 2.489, 10.38], [0.858, 0.258, 6.387], [0.683, 7.931, 6.04], [0.767, 7.976, 7.67], [9.97, 5.795, 13.754], [5.648, 7.048, 6.294], [1.409, 3.101, 6.452], [5.376, 5.165, 12.254], [6.904, 7.275, 5.242], [3.808, 0.652, 12.698], [1.874, 8.068, 12.67], [8.52, 2.298, 7.915], [7.038, 3.725, 13.75], [5.059, 0.459, 11.496], [2.857, 6.079, 7.759], [2.435, 0.109, 11.976], [5.032, 8.23, 18.866], [6.919, 5.105, 12.957], [8.823, 7.676, 11.045], [1.824, 8.888, 10.05], [10.346, 3.455, 6.194], [1.143, 9.414, 5.505], [3.659, 2.094, 13.313], [9.256, 9.239, 10.853], [4.306, 6.373, 5.638], [8.108, 4.556, 6.693], [7.948, 8.412, 7.326], [8.141, 2.042, 5.442], [0.014, 9.698, 11.826], [7.914, 2.774, 9.329], [6.267, 7.008, 10.604], [1.217, 5.024, 9.678], [4.886, 6.511, 11.408], [8.178, 8.204, 5.706], [5.469, 0.787, 9.933], [1.36, 10.481, 7.91], [1.685, 6.778, 5.512], [4.037, 1.458, 9.302], [5.96, 9.884, 9.175], [6.081, 7.003, 18.101], [8.206, 0.493, 5.995], [6.148, 6.028, 7.442], [0.334, 4.439, 13.518], [6.993, 0.261, 7.09], [6.138, 9.523, 18.222], [1.612, 9.247, 11.659], [1.627, 2.932, 8.039], [8.802, 3.104, 6.518], [9.878, 9.443, 9.357], [5.395, 8.51, 7.023], [6.852, 3.969, 8.944], [9.381, 3.174, 10.106], [3.651, 6.262, 10.356], [9.749, 0.4, 6.51], [2.838, 5.842, 6.165], [2.787, 2.564, 9.224], [7.833, 6.492, 10.572], [8.046, 10.125, 11.388], [6.639, 9.308, 7.759], [1.596, 1.596, 5.819], [0.484, 3.719, 10.418], [2.412, 4.269, 5.88], [4.6, 7.626, 12.512], [6.841, 1.733, 9.991], [9.667, 7.594, 5.516], [8.064, 9.692, 5.0], [2.798, 5.395, 9.263], [0.899, 9.18, 8.761], [7.376, 5.182, 8.011], [8.265, 6.066, 9.057], [0.377, 4.127, 11.947], [3.593, 3.97, 9.268], [4.671, 6.526, 22.188], [4.341, 8.275, 23.999], [3.193, 10.026, 23.573], [7.15, 4.776, 23.953], [8.544, 1.254, 20.008], [9.594, 8.278, 23.996], [7.193, 10.029, 21.993], [0.819, 3.043, 18.372], [0.529, 1.276, 22.466], [0.947, 6.234, 18.382], [5.786, 4.775, 22.474], [10.03, 4.753, 16.513], [3.196, 3.025, 23.57], [1.898, 4.781, 23.949], [6.404, 4.859, 16.579], [7.199, 6.52, 21.991], [6.014, 4.944, 20.177], [7.42, 10.042, 19.831], [4.669, 3.026, 22.18], [4.667, 10.028, 22.188], [9.92, 6.529, 22.183], [1.896, 1.276, 23.939], [9.594, 4.781, 23.999], [2.154, 10.175, 19.849], [3.789, 9.404, 18.897], [8.449, 6.526, 23.576], [5.784, 1.278, 22.478], [9.592, 1.272, 23.994], [8.447, 3.027, 23.581], [7.971, 10.392, 14.353], [1.943, 3.03, 21.987], [2.084, 3.013, 19.937], [9.904, 6.547, 15.551], [7.199, 3.026, 21.995], [5.889, 3.092, 18.492], [9.919, 3.03, 22.191], [8.669, 10.178, 17.992], [9.947, 1.32, 18.48], [9.913, 10.026, 22.178], [7.152, 8.275, 23.945], [9.95, 4.768, 18.709], [1.943, 10.023, 21.986], [1.948, 6.525, 21.986], [7.326, 3.027, 19.893], [7.442, 6.511, 19.827], [4.338, 1.28, 23.999], [7.475, 9.902, 16.202], [3.196, 6.525, 23.574], [1.245, 8.275, 20.214], [6.352, 6.786, 15.906], [4.888, 4.794, 18.127], [8.548, 4.762, 20.228], [3.299, 4.555, 19.574], [0.943, 10.341, 18.287], [0.534, 4.78, 22.472], [8.484, 8.32, 20.026], [1.9, 8.278, 23.943], [0.899, 7.686, 15.881], [3.222, 1.441, 19.579], [8.447, 10.025, 23.575], [7.15, 1.28, 23.954], [2.21, 6.358, 19.853], [5.857, 8.225, 20.334], [4.34, 4.772, 23.994], [0.533, 8.279, 22.468], [5.782, 8.277, 22.474], [1.769, 4.572, 14.276], [6.05, 1.173, 20.29], [0.799, 4.738, 20.399], [0.758, 1.298, 20.373], [6.677, 1.214, 16.467], [8.675, 3.11, 18.313], [7.017, 6.39, 13.977], [6.389, 9.174, 12.996], [1.267, 3.034, 16.03], [4.447, 6.44, 15.489], [9.262, 1.254, 12.828], [10.195, 8.289, 18.224], [3.878, 6.95, 18.899], [8.771, 6.341, 18.291], [3.086, 8.024, 14.55], [5.964, 8.782, 15.497], [4.86, 1.124, 17.943], [3.712, 3.628, 16.955], [7.915, 5.29, 11.661], [10.111, 3.129, 14.199], [8.013, 3.112, 15.93], [9.962, 1.668, 16.494], [4.283, 10.044, 13.791], [8.404, 7.818, 16.071], [4.296, 4.087, 14.425]]}, "structure_after_r2SCAN": {"cell_angstrom": [10.5, 10.5, 29.0], "elements": "O Si Si O O Si Si O O Si O O O O O O Si Si O O O O O Si O O O O O Si O O Si Si Si O O O O O Si O Si O O Si O Si O O O O O O Si Si Si O Si O Si O O O O O Si Si Si O O O O O Hf O O O O O Hf O Hf O Hf O O O O Hf O O O O O Hf O Hf Hf O Hf O O Hf Hf O O O O Hf O O Hf O O Hf Hf O Hf Hf O Hf Hf O O O Hf O O O O Hf O Hf O O Hf Hf O O O O O O O Nd Nd O Sr Nd O O Nd O Nd O O O Nd O O O Sr", "tags": "1000100101101101111100110000111110100111001011001001100111001011001001112222122121212212112222211222212112121122122112121111112121122112221111111111111111111111111", "positions_angstrom": [[1.603, 2.517, 10.391], [0.858, 0.258, 6.387], [0.683, 7.931, 6.04], [0.767, 7.976, 7.67], [10.03, 5.747, 13.747], [5.648, 7.048, 6.294], [1.409, 3.101, 6.452], [5.508, 5.015, 12.021], [6.904, 7.275, 5.242], [3.771, 0.54, 12.742], [1.942, 8.009, 12.634], [8.52, 2.298, 7.915], [7.226, 3.64, 13.526], [5.058, 0.495, 11.543], [2.857, 6.079, 7.759], [2.437, 0.066, 11.932], [5.595, 8.24, 18.474], [7.067, 5.006, 12.718], [8.906, 7.624, 10.99], [1.828, 8.844, 10.03], [10.346, 3.455, 6.194], [1.143, 9.414, 5.505], [3.522, 1.902, 13.539], [9.279, 9.193, 10.802], [4.306, 6.373, 5.638], [8.108, 4.556, 6.693], [7.948, 8.412, 7.326], [8.141, 2.042, 5.442], [0.029, 9.632, 11.786], [7.911, 2.77, 9.328], [6.35, 6.979, 10.513], [1.222, 5.022, 9.531], [4.981, 6.423, 11.307], [8.178, 8.204, 5.706], [5.456, 0.786, 9.952], [1.36, 10.481, 7.91], [1.685, 6.778, 5.512], [4.021, 1.441, 9.321], [5.939, 9.89, 9.173], [6.631, 7.006, 17.739], [8.206, 0.493, 5.995], [6.148, 6.028, 7.442], [0.485, 4.498, 13.358], [6.993, 0.261, 7.09], [6.7, 9.514, 17.811], [1.625, 9.18, 11.642], [1.627, 2.932, 8.039], [8.802, 3.104, 6.518], [9.882, 9.456, 9.316], [5.395, 8.51, 7.023], [6.852, 3.969, 8.944], [9.4, 3.128, 10.089], [3.699, 6.233, 10.308], [9.749, 0.4, 6.51], [2.838, 5.842, 6.165], [2.78, 2.556, 9.229], [7.922, 6.473, 10.469], [8.03, 10.062, 11.239], [6.639, 9.308, 7.759], [1.596, 1.596, 5.819], [0.486, 3.758, 10.331], [2.412, 4.269, 5.88], [4.7, 7.466, 12.478], [6.831, 1.735, 9.992], [9.667, 7.594, 5.516], [8.064, 9.692, 5.0], [2.816, 5.378, 9.231], [0.899, 9.18, 8.761], [7.376, 5.182, 8.011], [8.341, 6.077, 8.951], [0.398, 4.389, 11.767], [3.604, 3.948, 9.248], [5.254, 6.496, 21.748], [4.924, 8.246, 23.559], [3.775, 9.996, 23.133], [7.732, 4.746, 23.513], [9.129, 1.194, 19.601], [10.177, 8.249, 23.556], [7.775, 10.0, 21.554], [1.413, 2.955, 17.892], [1.111, 1.246, 22.027], [1.53, 6.206, 17.965], [6.368, 4.746, 22.035], [10.553, 4.557, 16.17], [3.778, 2.996, 23.131], [2.48, 4.752, 23.509], [7.036, 4.865, 16.235], [7.781, 6.49, 21.552], [6.597, 4.918, 19.777], [8.006, 10.0, 19.413], [5.251, 2.996, 21.74], [5.25, 9.999, 21.749], [10.502, 6.5, 21.744], [2.479, 1.246, 23.499], [10.176, 4.752, 23.56], [2.748, 10.174, 19.434], [4.382, 9.44, 18.475], [9.031, 6.497, 23.136], [6.366, 1.248, 22.038], [10.174, 1.242, 23.555], [9.03, 2.997, 23.142], [8.157, 10.289, 14.008], [2.526, 3.0, 21.547], [2.65, 2.978, 19.485], [10.175, 6.486, 15.543], [7.781, 2.997, 21.555], [6.457, 3.097, 18.08], [10.502, 3.0, 21.751], [9.247, 10.08, 17.598], [10.503, 1.249, 18.05], [10.496, 9.996, 21.738], [7.735, 8.246, 23.505], [10.562, 4.696, 18.26], [2.526, 9.994, 21.546], [2.53, 6.496, 21.547], [7.893, 2.998, 19.461], [8.012, 6.466, 19.361], [4.92, 1.251, 23.559], [7.883, 9.807, 15.89], [3.778, 6.495, 23.134], [1.821, 8.257, 19.797], [6.698, 6.762, 15.579], [5.376, 4.713, 17.634], [9.129, 4.768, 19.734], [3.855, 4.535, 19.095], [1.548, 10.3, 17.862], [1.117, 4.75, 22.032], [9.064, 8.242, 19.606], [2.483, 8.248, 23.504], [1.172, 7.696, 15.678], [3.816, 1.419, 19.248], [9.029, 9.996, 23.135], [7.732, 1.251, 23.514], [2.788, 6.322, 19.433], [6.441, 8.242, 19.92], [4.922, 4.742, 23.554], [1.115, 8.25, 22.028], [6.364, 8.248, 22.035], [1.99, 4.616, 13.98], [6.632, 1.14, 19.823], [1.376, 4.674, 19.957], [1.328, 1.273, 19.931], [7.235, 1.199, 16.166], [9.253, 3.03, 17.921], [7.105, 6.367, 13.613], [6.438, 9.146, 12.858], [1.694, 2.828, 15.519], [4.75, 6.219, 15.549], [9.326, 1.256, 12.574], [10.817, 8.298, 17.981], [4.423, 7.011, 18.563], [9.407, 6.322, 17.724], [3.261, 7.782, 14.43], [6.238, 8.746, 15.211], [5.437, 1.127, 17.626], [4.276, 3.368, 16.583], [8.048, 5.185, 11.432], [10.368, 3.071, 13.897], [8.501, 3.078, 15.627], [10.439, 1.517, 16.056], [4.277, 9.86, 13.725], [8.648, 7.786, 15.683], [4.594, 3.968, 14.189]]}, "notes_on_the_results": {"known_limit": "Where our DFT code holds a lanthanide's 4f shell in the core, it uses pslibrary's PAW files with an added f projector. That projector was set by agreement with VASP, so a repeat in VASP isn't wholly independent. "}, "run_times": ["melt and quench of 2 cells with the learned potential PET-MAD, 64 runs (163 atoms): 2,033 to 6,012 s each on 4 vCPUs (AMD EPYC, Intel Xeon).", "r²SCAN relaxation in our DFT code, 127 runs (163 atoms): 137 to 803 s each on 16 vCPUs (AMD EPYC, Intel Xeon).", "HSE06 single point in our DFT code, 4 runs (163 atoms): 498 to 912 s each on 16 vCPUs (AMD EPYC, Intel Xeon)."]}